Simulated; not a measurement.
{"fragment": "AlI2", "formula": "AlI2", "face": "Al₃Ti(110)", "about": "Part of a network of reactions for the thermal atomic layer deposition of Al3Ti on itself. The slab was cut from the crystal at rev-vdW-DF2's lattice (a = 3.833, c = 8.610 Å), and is 8.1 Å thick, with its lowest 57% of atoms held and Al outermost. In rev-vdW-DF2 it had the lowest surface energy of 23 endings of 9 low-index faces that aren't polar, each in its smallest cell, at chemical potentials midway between those of the film's equilibria with its two neighbouring solids. In rev-vdW-DF2's tests of this slab with Cl, CO and an adatom, a finer k-mesh than the energies' moved an energy of adsorption by up to 0.03 eV (1.9%), a wider cell (where the site was the same) by 0.007 eV (0.5%), and more held layers by 0.07 eV (4.5%), where the percentages are of those energies' mean size.", "method": "Plane-wave PAW DFT. rev-vdW-DF2 made the structures and vibrations, from starts that learned potentials proposed, and r²SCAN+rVV10, optB88-vdW and RPBE are single points on those structures. optB88-vdW is close kin to rev-vdW-DF2, so their agreement shows little, and RPBE has no dispersion, so it binds large fragments too weakly. A star marks what is adsorbed. Each fragment is alone in its cell on a clean face, where a film that grows is crowded and rough. Energies are electronic, with no zero-point energy unless they say so. The slab is Al66Ti18, with its lowest 48 atoms held, in a cell of 1.40 nm² by 25 Å, with a dipole correction. Its k-mesh is 2×2 shifted for structures and 3×3 shifted for energies, which are extrapolated from a Gaussian smearing of 0.2 eV. Each energy had a search for lower electronic states. rev-vdW-DF2's also tested for a magnet, and the other methods have spin only where it found one. Free molecules and solids were relaxed in rev-vdW-DF2 too, in cells and meshes of their own, and each method has one cutoff for them and the slab. Atoms count as bonded within 1.22 times the sum of their covalent radii plus 0.1 Å, and hollows of different stacking aren't told apart. Wavenumbers are with the slab held still, so by the reduced mass the stretch of a bond to one of its atoms is too low, by up to about half where that atom is much the lighter.", "search": "The learned potential PET-MAD relaxed 112 starts, which were made by docking it at random sites. It then tried 64 changes to the lowest. Another learned potential relaxed 144 more starts. DFT relaxed 4 of the proposed structures.", "known_errors": ["Against 9 binding energies of H, O and small molecules on Ru, Rh and Ir, derived from measurements, the mean absolute error was 0.33 eV (29% of the mean size) in rev-vdW-DF2, 0.49 (43%) in r²SCAN+rVV10, 0.33 (29%) in optB88-vdW and 0.29 (25%) in RPBE. In rev-vdW-DF2, all of them were too strong. RPBE's error is mostly that of NH₃ and two alkanes, which it binds too weakly or not at all. In rev-vdW-DF2, 7 differences between them of over 0.2 eV (0.61 on average) were 25% off, and 100% had the right sign. So rev-vdW-DF2 missed our pass mark (0.2 eV and 25%, with differences under 50% off and 85% right in sign). Trends between faces are barely tested. No measured case had a halogen, a precursor or a large ligand, or was on Mo or a compound.", "In all 26 whole reactions that were checked against tabulated enthalpies (of metal halides, carbonyls and RuO₄), all four methods put the way from the gaseous precursor to the film too far uphill, by a mean 1.6 to 1.9 eV a molecule (47% to 57% of the mean size). Their spread doesn't show this error, and how it's shared among the steps is unknown.", "A random 75 early fragments were searched again, about three times as hard and from another seed. In rev-vdW-DF2 that found a state over 0.1 eV lower (3% of a mean formation energy) in 6 of them, by at most 0.8 eV. The larger ones among them had had about 50 to 65 starts on PET-MAD, where later ones have 112."], "first_starts_that_became_something_else_on_PET-MAD": {"AlI* + I*": 11, "Al* + 2 I*": 1}, "formation_energy_eV": {"reaction": "Al(solid) + 2 HI(g) → AlI2* + H2(g)", "rev-vdW-DF2": -3.59, "r²SCAN+rVV10": -3.72, "optB88-vdW": -3.73, "RPBE": -2.91, "range": "0.82 eV, 24% of their mean size (0.14 eV without RPBE)", "signs": "agree"}, "in_rev-vdW-DF2": {"bonded": "Al to 4 Al and 1 Ti; I to 1 Al (×2)", "bonds_to_the_slab_Å": {"Al1–Ti(s)": [2.58], "Al1–Al(s)": [2.89, 2.89, 2.92, 2.92], "I2–Al(s)": [2.96], "I3–Al(s)": [2.96]}, "own_bonds_Å": {"Al1–I2": 2.66, "Al1–I3": 2.66}, "bader_charge_e": -0.71, "bader_charges_e": {"Al1": 0.7, "I2": -0.7, "I3": -0.7}, "work_function_eV": {"clean": 4.3, "with_it": 4.47}, "d_band_centre_of_the_bonded_atoms_when_clean_eV": 1.23, "largest_move_of_a_slab_atom_Å": 0.1, "wavenumbers_cm-1": "20 23 33 62 70 95 141 279 310", "poses_and_their_eV_above_it_on_the_structures_mesh": [["Al to 4 Al and 1 Ti; I to 1 Al (×2)", 0.0], ["Al to 4 Al and 1 Ti; I to 1 Al (×2)", 0.15]], "structure_Å": "Al1 0.00 0.00 1.31; I2 1.38 -1.59 2.94; I3 -1.36 1.60 2.94; Ti(s) 0.00 0.00 -1.27; Al(s) -1.38 -2.16 -0.03; Al(s) 1.38 2.16 -0.03; Al(s) 1.42 -2.21 0.05; Al(s) -1.42 2.21 0.05"}, "run_times": ["a search for a fragment's poses with the learned potential PET-MAD (87 atoms): 397 s on 16 vCPUs (AMD EPYC).", "relaxations with a learned potential, and not DFT (87 atoms): 18 s on one shared H100.", "rev-vdW-DF2 relaxation of a slab, 5 runs (84 to 87 atoms): 22 to 135 s each on 16 vCPUs (AMD EPYC, Intel Xeon).", "rev-vdW-DF2 single point on a slab, with a search for lower electronic states, 3 runs (84 to 87 atoms): 16 to 524 s each on 16 vCPUs (AMD EPYC, Intel Xeon).", "r²SCAN+rVV10 single point on a slab, with a search for lower electronic states, 2 runs (84 to 87 atoms): 87 to 93 s each on 16 vCPUs (AMD EPYC).", "optB88-vdW single point on a slab, with a search for lower electronic states, 2 runs (84 to 87 atoms): 23 to 46 s each on 16 vCPUs (AMD EPYC).", "RPBE single point on a slab, with a search for lower electronic states, 2 runs (84 to 87 atoms): 21 to 38 s each on 16 vCPUs (AMD EPYC).", "rev-vdW-DF2 force constants of an adsorbate by finite differences in the DFT code (87 atoms): 233 s on 16 vCPUs (AMD EPYC)."]}